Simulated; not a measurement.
{"material": "amorphous SiO₂/largely crystalline HfO₂ with an oxide layer of 75% Sc and 25% Mg", "family": "dipole layers between amorphous silica and largely crystalline hafnia", "design": {"dopant": "Mg", "codopant": "Sc", "share": 75}, "added_cations_1e14_per_cm2": {"Mg": 1.81, "Sc": 5.44}, "method": "Learned potentials made this structure. NEP89 quenched the two films, and PET-MAD relaxed them, and then, with every mass set to 25 u, melted the middle of the stack at 5000 K, held it at 3200 K for 4.5 ps, cooled it to 1400 K in 9 ps and then to 100 K, and relaxed it. r²SCAN at 500 eV (PAW, Γ point, dipole correction) then relaxed it for up to 12 steps, towards 0.12 eV/Å. Atoms tagged 0 stayed where the potentials put them, and those tagged 2 moved as one body. The undoped stacks' and crystalline oxides' values were calculated beforehand in the DFT code, with the same PAW files. A threshold shift is the vacuum step of a blank, which is the same stack with a layer of HfO₂, less this stack's.", "check_against_measurements": "This method missed its check: for six elements, differences between mean shifts were 0.32 V off, where 0.25 was allowed and predicting no change gives 0.44. That supports a large change's direction, and not its size. The other quantities are unchecked. Measured with Sc alone, in other stacks: −0.05 V for a whole film of its oxide, with fixed charge taken out (Adachi et al., ECS Transactions 11(4), 157, 2007).", "limits": "There is no silicon channel, gate metal or fixed charge, and the layer was put at the interface by hand. The potentials have no explicit long-range electrostatics. PET-MAD's energies favour large dipoles more than r²SCAN's do, so it probably exaggerates differences between layers. The slab's free faces can set its gap. The melt's height is fixed by an assumed volume for each oxide, which the added thickness mostly repeats.", "note": "This is one small glass. Its step scatters from glass to glass by 0.6 to 1.2 V, depending on the layer, so only the mean of many is a prediction. A state's shares are as the DFT code divides it among the atoms, and another division would give other shares.", "zero_of_the_shifts": "The blank only adds HfO₂ to HfO₂, which should shift nothing, yet its vacuum step lies 0.26 ± 0.05 V from that of the stack with no layer, for an unknown cause. So the zero of these shifts is unsure by about that much, and those from the blank were mostly more negative than the measured ones. This layer's mean shift is negative from the blank and positive from the stack with no layer, so the calculation doesn't show which way it moves a threshold.", "threshold_shift_of_all_cells_V": {"mean": -0.183, "standard_error": 0.07, "cells": 128, "mean_from_the_stack_with_no_layer": 0.082}, "r2SCAN": {"vacuum_step_hafnia_less_silica_eV": -1.468, "slab_gap_eV": 4.27, "highest_filled_state_shares": {"O": 0.95, "Si": 0.0, "Hf": 0.04, "Sc": 0.01, "Mg": 0.0}, "lowest_empty_state_shares": {"O": 0.39, "Si": 0.0, "Hf": 0.61, "Sc": 0.0, "Mg": 0.0}, "threshold_shift_V": -0.033, "largest_force_left_eV_per_angstrom": 0.113, "dopants": {"Mg": {"effective_coordination_number": 3.99, "oxygen_bond_angstrom": 2.002, "share_of_its_oxygens_on_Si": 0.88, "share_of_its_oxygens_on_Hf": 0.12}, "Sc": {"effective_coordination_number": 4.86, "oxygen_bond_angstrom": 2.084, "share_of_its_oxygens_on_Si": 0.52, "share_of_its_oxygens_on_Hf": 0.52}}, "Si_O_Si_bridges": 41, "oxygens_on_one_Si": 15, "O_O_bonds": 0}, "structure_from_the_learned_potentials": {"cell_angstrom": [10.5, 10.5, 28.0], "elements": "O Si O O O O Si O O O Si O O O Si O O Si O Si O Si O O O Si O Si Si O Si Si O O O O Si O O O O O Si O O O O O Si Si Si Si O O O O O O O O Si O O Si Si Si O O Si O Si O O Hf O Hf Hf Hf Hf O Hf O Hf Hf O O Hf O Hf O Hf O Hf O O Hf O O O Hf O Hf O O O O O O O O O O Hf O O O O O O O O O O O Hf Hf Hf O Hf O O Hf O O O O Hf O Hf O Hf O O O Sc Sc O Sc Sc Sc O O O O Mg Sc Mg O O O O O O", "tags": "0101000010011010010001010111010000100011110111101101010110111110100100111122112212211212121122221111122122211221212221111222122111121211122221211111111111111111111", "positions_angstrom": [[2.121, 7.28, 5.004], [6.263, 9.294, 9.625], [10.264, 1.556, 7.739], [6.648, 4.684, 13.391], [2.691, 8.242, 7.493], [8.355, 8.876, 6.559], [4.831, 10.38, 5.888], [0.05, 10.174, 5.778], [0.113, 0.708, 13.213], [6.27, 8.581, 8.126], [0.687, 0.964, 6.515], [2.983, 7.612, 11.434], [1.523, 2.85, 9.645], [10.127, 7.461, 5.375], [1.698, 6.686, 11.126], [0.096, 8.623, 7.791], [5.405, 4.219, 6.154], [5.361, 4.576, 9.701], [1.073, 3.748, 7.344], [0.381, 2.865, 8.498], [3.674, 9.359, 5.309], [9.054, 3.328, 10.805], [3.021, 3.514, 5.481], [7.515, 8.784, 10.564], [0.8, 4.905, 5.02], [6.628, 4.34, 15.103], [7.287, 5.88, 15.539], [6.412, 1.824, 10.452], [0.868, 6.426, 5.588], [3.869, 4.091, 10.052], [1.425, 3.586, 5.768], [3.498, 0.993, 8.11], [4.831, 1.484, 5.414], [4.603, 10.494, 7.48], [6.214, 3.182, 9.558], [6.742, 6.724, 6.397], [9.913, 8.779, 6.329], [4.023, 2.496, 7.712], [3.248, 0.691, 9.628], [2.722, 2.536, 11.923], [0.106, 8.719, 14.443], [8.368, 4.709, 11.278], [6.857, 8.356, 6.641], [4.994, 8.857, 10.482], [10.168, 2.878, 11.841], [9.552, 3.442, 9.273], [5.928, 5.462, 10.947], [1.055, 6.288, 7.206], [2.482, 3.627, 10.675], [7.136, 5.421, 12.06], [1.317, 7.613, 8.096], [7.536, 8.514, 12.16], [0.813, 2.128, 5.366], [0.507, 7.05, 12.203], [2.126, 0.716, 7.258], [5.306, 1.746, 11.641], [0.308, 6.236, 14.885], [6.137, 9.443, 5.644], [7.892, 2.13, 11.177], [1.291, 7.236, 9.65], [3.927, 1.401, 12.443], [2.394, 7.481, 14.017], [4.939, 4.343, 15.309], [5.452, 5.758, 6.767], [9.747, 10.028, 13.85], [3.242, 7.932, 5.976], [4.287, 6.706, 6.16], [6.462, 0.458, 9.589], [4.372, 2.923, 6.169], [5.309, 5.519, 8.374], [0.801, 7.324, 13.769], [7.66, 6.911, 12.456], [6.328, 0.67, 16.756], [9.809, 3.631, 18.797], [2.589, 3.45, 20.975], [4.339, 4.864, 21.461], [2.806, 2.653, 19.017], [0.774, 7.582, 16.546], [4.339, 10.111, 21.474], [6.094, 5.976, 21.18], [6.17, 3.936, 18.687], [9.588, 3.446, 20.979], [0.839, 4.862, 21.461], [2.595, 5.804, 18.541], [2.69, 0.776, 18.185], [2.589, 0.724, 21.178], [9.297, 9.004, 18.769], [4.338, 8.737, 22.946], [2.579, 9.174, 18.752], [7.835, 3.489, 22.933], [7.966, 1.733, 16.468], [4.835, 2.284, 18.74], [9.59, 2.195, 22.563], [2.588, 8.698, 20.991], [4.336, 3.492, 22.932], [0.84, 10.11, 21.474], [7.948, 7.441, 19.072], [4.142, 4.644, 19.372], [0.71, 9.885, 19.344], [0.585, 4.034, 15.789], [2.563, 3.821, 17.427], [7.841, 4.862, 21.464], [0.839, 6.296, 22.992], [7.62, 9.98, 19.373], [4.34, 1.053, 22.991], [6.086, 3.452, 20.977], [6.087, 8.699, 20.991], [0.974, 4.747, 19.396], [8.047, 4.664, 19.284], [0.84, 1.052, 22.992], [0.842, 3.49, 22.931], [6.939, 3.73, 16.785], [2.59, 7.443, 22.57], [9.389, 7.82, 17.063], [7.845, 6.296, 22.994], [9.589, 0.719, 21.183], [6.091, 0.724, 21.18], [1.247, 7.422, 18.538], [9.38, 0.092, 17.434], [8.728, 0.455, 14.779], [9.986, 5.087, 17.271], [9.59, 5.974, 21.176], [9.587, 8.695, 20.989], [4.339, 6.297, 22.99], [6.096, 0.692, 18.666], [7.838, 10.109, 21.476], [6.09, 2.2, 22.561], [6.088, 5.896, 18.156], [0.751, 0.897, 17.36], [6.251, 8.334, 16.971], [2.411, 6.244, 16.581], [2.59, 2.2, 22.56], [7.566, 2.163, 18.606], [2.588, 5.976, 21.176], [3.836, 7.438, 18.755], [4.578, 9.85, 19.297], [5.928, 7.796, 18.829], [7.84, 1.051, 22.996], [9.591, 7.442, 22.57], [0.84, 8.737, 22.946], [6.091, 7.445, 22.572], [9.839, 2.622, 16.969], [7.835, 8.736, 22.947], [4.843, 7.194, 14.369], [8.846, 2.131, 13.378], [3.462, 5.86, 14.924], [8.835, 9.288, 12.727], [8.146, 6.11, 17.52], [6.523, 7.736, 15.111], [4.249, 8.434, 12.813], [6.286, 8.924, 13.139], [1.837, 5.054, 11.194], [1.532, 2.009, 15.807], [7.442, 2.822, 14.725], [3.228, 9.52, 10.478], [3.463, 2.816, 15.517], [1.105, 2.433, 13.212], [0.762, 2.159, 19.002], [2.303, 4.173, 14.573], [3.992, 1.738, 14.004], [3.49, 10.331, 12.313], [1.602, 9.382, 16.865], [10.102, 3.335, 14.312]]}, "structure_after_r2SCAN": {"cell_angstrom": [10.5, 10.5, 28.0], "elements": "O Si O O O O Si O O O Si O O O Si O O Si O Si O Si O O O Si O Si Si O Si Si O O O O Si O O O O O Si O O O O O Si Si Si Si O O O O O O O O Si O O Si Si Si O O Si O Si O O Hf O Hf Hf Hf Hf O Hf O Hf Hf O O Hf O Hf O Hf O Hf O O Hf O O O Hf O Hf O O O O O O O O O O Hf O O O O O O O O O O O Hf Hf Hf O Hf O O Hf O O O O Hf O Hf O Hf O O O Sc Sc O Sc Sc Sc O O O O Mg Sc Mg O O O O O O", "tags": "0101000010011010010001010111010000100011110111101101010110111110100100111122112212211212121122221111122122211221212221111222122111121211122221211111111111111111111", "positions_angstrom": [[2.121, 7.28, 5.004], [6.338, 9.315, 9.602], [10.264, 1.556, 7.739], [6.724, 4.652, 13.296], [2.691, 8.242, 7.493], [8.355, 8.876, 6.559], [4.831, 10.38, 5.888], [0.05, 10.174, 5.778], [0.232, 0.701, 13.05], [6.27, 8.581, 8.126], [0.687, 0.964, 6.515], [3.099, 7.562, 11.327], [1.542, 2.818, 9.623], [10.127, 7.461, 5.375], [1.8, 6.65, 11.067], [0.096, 8.623, 7.791], [5.405, 4.219, 6.154], [5.399, 4.557, 9.675], [1.073, 3.748, 7.344], [0.381, 2.865, 8.498], [3.674, 9.359, 5.309], [9.105, 3.378, 10.754], [3.021, 3.514, 5.481], [7.617, 8.788, 10.491], [0.8, 4.905, 5.02], [6.783, 4.318, 14.992], [7.463, 5.854, 15.392], [6.495, 1.832, 10.378], [0.868, 6.426, 5.588], [3.927, 4.028, 10.019], [1.425, 3.586, 5.768], [3.498, 0.993, 8.11], [4.831, 1.484, 5.414], [4.603, 10.494, 7.48], [6.286, 3.192, 9.493], [6.742, 6.724, 6.397], [9.913, 8.779, 6.329], [4.023, 2.496, 7.712], [3.284, 0.69, 9.629], [2.804, 2.496, 11.87], [0.282, 8.738, 14.321], [8.429, 4.763, 11.202], [6.857, 8.356, 6.641], [5.09, 8.904, 10.503], [10.239, 2.924, 11.766], [9.568, 3.502, 9.218], [5.962, 5.46, 10.907], [1.055, 6.288, 7.206], [2.533, 3.584, 10.632], [7.186, 5.434, 11.994], [1.317, 7.613, 8.096], [7.641, 8.534, 12.085], [0.813, 2.128, 5.366], [0.613, 7.047, 12.126], [2.126, 0.716, 7.258], [5.385, 1.716, 11.546], [0.48, 6.242, 14.777], [6.137, 9.443, 5.644], [7.964, 2.161, 11.109], [1.311, 7.213, 9.63], [4.019, 1.364, 12.36], [2.551, 7.493, 13.919], [5.101, 4.319, 15.248], [5.452, 5.758, 6.767], [9.896, 10.024, 13.727], [3.242, 7.932, 5.976], [4.287, 6.706, 6.16], [6.566, 0.466, 9.516], [4.372, 2.923, 6.169], [5.309, 5.519, 8.374], [0.961, 7.335, 13.665], [7.682, 6.929, 12.417], [6.536, 0.671, 16.614], [10.012, 3.63, 18.644], [2.801, 3.461, 20.798], [4.552, 4.875, 21.284], [2.998, 2.661, 18.85], [1.001, 7.591, 16.401], [4.551, 10.122, 21.298], [6.306, 5.987, 21.004], [6.367, 3.945, 18.532], [9.8, 3.457, 20.802], [1.051, 4.872, 21.284], [2.803, 5.813, 18.367], [2.906, 0.8, 17.986], [2.801, 0.735, 21.002], [9.5, 8.997, 18.603], [4.55, 8.748, 22.769], [2.797, 9.19, 18.574], [8.047, 3.5, 22.757], [8.162, 1.734, 16.329], [5.032, 2.296, 18.554], [9.802, 2.206, 22.386], [2.801, 8.709, 20.814], [4.548, 3.503, 22.755], [1.052, 10.12, 21.298], [8.146, 7.446, 18.91], [4.339, 4.648, 19.193], [0.929, 9.899, 19.169], [0.765, 4.035, 15.656], [2.721, 3.803, 17.248], [8.053, 4.873, 21.287], [1.051, 6.307, 22.815], [7.822, 9.981, 19.203], [4.552, 1.064, 22.814], [6.298, 3.462, 20.8], [6.299, 8.71, 20.814], [1.192, 4.75, 19.227], [8.252, 4.672, 19.122], [1.052, 1.063, 22.816], [1.054, 3.501, 22.755], [7.157, 3.728, 16.65], [2.802, 7.454, 22.393], [9.613, 7.814, 16.916], [8.057, 6.306, 22.818], [9.801, 0.73, 21.006], [6.304, 0.735, 21.004], [1.47, 7.431, 18.382], [9.585, 0.084, 17.288], [8.898, 0.453, 14.666], [10.179, 5.079, 17.13], [9.803, 5.985, 21.0], [9.8, 8.706, 20.813], [4.551, 6.308, 22.813], [6.3, 0.708, 18.514], [8.05, 10.12, 21.3], [6.302, 2.211, 22.385], [6.292, 5.896, 18.004], [0.949, 0.896, 17.207], [6.466, 8.291, 16.78], [2.629, 6.242, 16.419], [2.802, 2.211, 22.383], [7.767, 2.164, 18.469], [2.8, 5.987, 20.999], [4.044, 7.453, 18.581], [4.786, 9.864, 19.13], [6.132, 7.798, 18.643], [8.052, 1.061, 22.819], [9.803, 7.453, 22.393], [1.052, 8.748, 22.769], [6.303, 7.456, 22.395], [10.039, 2.606, 16.841], [8.047, 8.747, 22.771], [5.036, 7.117, 14.144], [8.971, 2.126, 13.263], [3.647, 5.82, 14.753], [8.973, 9.243, 12.649], [8.347, 6.114, 17.355], [6.7, 7.692, 14.91], [4.395, 8.424, 12.684], [6.413, 8.999, 13.054], [1.914, 5.02, 11.148], [1.69, 1.99, 15.615], [7.575, 2.798, 14.591], [3.283, 9.49, 10.413], [3.627, 2.784, 15.408], [1.222, 2.412, 13.155], [0.972, 2.158, 18.854], [2.474, 4.156, 14.43], [4.169, 1.711, 13.91], [3.556, 10.306, 12.255], [1.824, 9.39, 16.696], [10.236, 3.313, 14.225]]}, "run_times": ["melt and quench of 2 cells with the learned potential PET-MAD, 64 runs (163 atoms): 2,967 to 6,470 s each on 4 vCPUs (AMD EPYC, Intel Xeon).", "r²SCAN relaxation, 128 runs (163 atoms): 99 to 826 s each on 16 vCPUs (AMD EPYC, Intel Xeon).", "HSE06 single point, 4 runs (163 atoms): 669 to 952 s each on 16 vCPUs (Intel Xeon)."]}